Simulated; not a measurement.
{"formula": "NbOBr2", "space_group": "C2", "property": "vacancy", "of": {"defect": "Nb vacancy", "charge": 0}, "method": {"name": "r²SCAN+rVV10 supercell, relaxed in a fixed cell", "program": "dft", "known_error": "In 25 pure metals the vacancy's energy was 0.3 eV from the measured one on average and up to 1.1 eV off, and five vacancies other than O's in compounds with a gap were 0.2 to 1.1 eV too low; no alloy or metallic compound was checked, and of magnetic compounds only two oxides, whose O vacancies were 0.3 and 0.9 eV too high."}, "notes": ["It is in a supercell of 64 atoms that repeats every 10.5 Å.", "In the compound the chemical potential of Nb is at most its element's, and wherever it is lower, the vacancy costs less by as much.", "Only the neutral defect was calculated, though in a crystal with a gap a charged one may cost less."], "caution": "The crystal's structure or ground state is in some doubt; see the notes after the results.", "values": {"formation_energy_with_its_atom_put_in_its_element_eV": 4.98, "the_same_with_no_atom_moved_eV": 9.57, "element_as": "bcc Nb (space group Im-3m)", "change_of_net_moment_muB": 1.0}, "structure": {"cell": {"a": 13.946, "b": 3.874, "c": 7.015, "beta": 105.41}, "sites": [["Nb", "4c", 0.0004, 0, 0.2858], ["O", "4c", 0.001, 0.5308, 0.2789], ["Br", "4c", 0.1323, 0.0418, 0.0688], ["Br", "4c", 0.1557, 0.0362, 0.584]], "relaxed_in": "r²SCAN+rVV10", "starting_structure": "a calculated one from the Materials Project"}, "ground_state": {"method": "r²SCAN+rVV10", "program": "dft", "energy_above_hull_meV_per_atom": 0, "magnetic_order": "none"}, "notes_on_the_results": {"notes": ["Relaxing moves the nearest atoms: 2 O by 0.05 Å inwards on average. The distances that shorten by 0.4 Å or more, to under 3.6 Å, are 1 Nb–O from 3.56 to 1.79 Å and 1 Nb–O from 3.69 to 3.01 Å. One further Nb atom moves by 1.6 Å.", "The crystal's gap in r²SCAN+rVV10 is 1.07 eV, and the vacancy leaves 1.0 empty states in it, about 0.6 eV above the valence band.", "A learned potential (PET-OMat) gave DFT its first guess, and found no other low minimum by pushing the atoms around this vacancy. A further starting structure for DFT had a new bond between two of the vacancy's anions. That gave no clearly lower form. Also relaxed: the same site from the undistorted crystal, 1.10 eV higher (its largest move is Nb's 0.48 Å); the same site from a starting structure with bonded anions, 3.84 eV higher (its largest move is O's 2.95 Å and its shortest new contact is O–O at 1.36 Å).", "The remaining notes are on the crystal's structure and ground state.", "At its size, the gap in r²SCAN+rVV10 is typically 20 to 40% too narrow, by our tests, and can be under half the real one."]}, "run_times": {"this_property": ["The learned potential PET-OMat, relaxations of a supercell with a vacancy (63 atoms, 1 defect position): 88 s on 16 vCPUs (AMD EPYC).", "r²SCAN+rVV10 relaxation in a fixed cell, 7 runs (9 k-points): from 52 s (64 atoms, 8 steps) to 2.4 min (63 atoms, 21 steps) on 16 vCPUs (AMD EPYC), summing to 11 min.", "r²SCAN+rVV10 single point, 8 runs (63 atoms, spin-polarised): from 39 s to 98 s (both of those: 9 k-points) on 16 vCPUs (AMD EPYC), summing to 7.4 min.", "r²SCAN+rVV10 single point, 2 runs (8 atoms): 12 s (72 k-points) and 13 s (96 k-points) on 4 vCPUs (AMD EPYC).", "Together these used 5.4 vCPU-hours.", "Its runs, timed or not, include those on the perfect crystal, but not any shared ones behind its element's energy."]}}